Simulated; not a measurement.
{"formula": "Cr4VTe8", "space_group": "P-3m1", "property": "electric field gradients and quadrupole couplings", "method": {"name": "r²SCAN+rVV10", "program": "dft", "known_error": "In our tests on 74 crystals, none a known magnet or with a U, 83 quadrupole couplings lay typically 10% from the measured ones, but small ones can be far off, and in four salts with nearly degenerate d orbitals Fe's Mössbauer splittings were mostly 1.6 to 3 times too large."}, "notes": ["The gradients are for atoms at rest. Vzz is the tensor's principal value of largest size. A coupling is the size of eQVzz/h, for the isotope's tabulated quadrupole moment Q (Stone, IAEA, INDC(NDS)-0833, 2021). A site's number counts its element's sites in the structure's order.", "Spin–orbit coupling is left out, which can move the gradients at and beside Te. In our tests it moved some heavy elements' by next to nothing, and Bi's in Bi₂Se₃ by over half.", "The gradients are those of the magnetic state, whose order, uneven filling of the orbitals or slight distortion can give a site a gradient or an asymmetry that the structure's symmetry forbids. Where it makes a site's atoms differ, the largest is given. An NQR line leaves out the hyperfine field of that order, which would split it.", "The remaining notes are on the crystal's structure and ground state.", "r²SCAN+rVV10 can give a metal moments that are too large, or that the real one lacks, and can choose the wrong order."], "caution": "Some of these results are doubtful; see the notes after them.", "structure": {"cell": {"a": 7.85, "c": 6.16}, "sites": [["Cr", "1a", 0, 0, 0], ["Cr", "3f", 0.5, 0, 0.5], ["V", "1b", 0, 0, 0.5], ["Te", "2d", "1/3", "2/3", 0.2579], ["Te", "6i", 0.1682, 0.8318, 0.7505]], "relaxed_in": "r²SCAN+rVV10", "starting_structure": "a calculated one, made by putting other elements into a structure from the Materials Project or the Crystallography Open Database and relaxing it with the learned potential PET-OMat"}, "values": {"sites": {"Cr1": {"Vzz_1e21_V_per_m2": -0.99, "asymmetry": 0.0, "isotope": "53Cr", "quadrupole_coupling_size_MHz": 3.57, "highest_NQR_line_MHz": 1.79}, "Cr2": {"Vzz_1e21_V_per_m2": -1.52, "asymmetry": 0.12, "isotope": "53Cr", "quadrupole_coupling_size_MHz": 5.5, "highest_NQR_line_MHz": 2.76}, "V": {"Vzz_1e21_V_per_m2": 3.24, "asymmetry": 0.0, "Vzz_axis": "along c (towards a neighbouring Cr)", "isotope": "51V", "quadrupole_coupling_size_MHz": 4.08, "highest_NQR_line_MHz": 0.874}, "Te1": {"Vzz_1e21_V_per_m2": -3.9, "asymmetry": 0.0}, "Te2": {"Vzz_1e21_V_per_m2": 11.8, "asymmetry": 0.99}}}, "ground_state": {"method": "r²SCAN+rVV10", "program": "dft", "energy_above_hull_meV_per_atom": 36, "magnetic_order": "ferromagnetic"}, "notes_on_the_results": {"notes": ["By Löwdin's projections, V's d orbitals hold 3.84 electrons, and dxy + dx²−y² − (dxz + dyz)/2 − dz² is +0.27, with z along the axis of Vzz. These counts move charge from anions to cations, so they compare only between sites with like neighbours, and to about 0.03 electron. A positive imbalance makes Vzz more positive, but uneven p orbitals, which aren't counted, often outweigh it.", "At Cr1, Cr2, Te1 and Te2, a coarser mesh of k-points may change the gradient by up to a quarter, or by 0.04 × 10²¹ V/m² where it is small.", "Where the asymmetry is near 1, Vzz's sign and axis say little."]}, "run_times": {"this_property": ["r²SCAN+rVV10 single point with electric field gradients, 2 runs (13 atoms, spin-polarised): 64 s (384 k-points) and 1.7 min (704 k-points) on 16 vCPUs (AMD EPYC).", "r²SCAN+rVV10 single point (13 atoms, 384 k-points, spin-polarised): 78 s on 16 vCPUs (AMD EPYC).", "Together these used 65 vCPU-minutes."]}}